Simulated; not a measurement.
{"formula": "Sr3Ga3SbSi2O14", "space_group": "P321", "property": "vacancy", "of": {"defect": "Sb vacancy", "charge": 0}, "method": {"name": "r²SCAN supercell, relaxed in a fixed cell", "program": "dft", "known_error": "In 25 pure metals the vacancy's energy was 0.3 eV from the measured one on average and up to 1.1 eV off, and five vacancies other than O's in compounds with a gap were 0.2 to 1.1 eV too low; no alloy or metallic compound was checked, and of magnetic compounds only two oxides, whose O vacancies were 0.3 and 0.9 eV too high."}, "notes": ["It is in a supercell of 138 atoms that repeats every 10.2 Å.", "In the compound the chemical potential of Sb is at most its element's, and wherever it is lower, the vacancy costs less by as much.", "Only the neutral defect was calculated, though in a crystal with a gap a charged one may cost less.", "The values leave out spin–orbit coupling.", "The remaining notes are on the crystal's structure and ground state.", "The gap in r²SCAN is typically 20 to 30% too narrow, by our tests."], "caution": "Some of these results are doubtful; see the notes after them.", "values": {"formation_energy_with_its_atom_put_in_its_element_eV": 11.34, "the_same_with_no_atom_moved_eV": 14.31, "element_as": "rhombohedral Sb (space group R-3m)", "change_of_net_moment_muB": 1.0}, "structure": {"cell": {"a": 8.286, "c": 5.091}, "sites": [["Sr", "3e", 0.4324, 0, 0], ["Ga", "3f", 0.7493, 0, 0.5], ["Sb", "1a", 0, 0, 0], ["Si", "2d", "1/3", "2/3", 0.4674], ["O", "2d", "1/3", "2/3", 0.7812], ["O", "6g", 0.094, 0.2223, 0.7711], ["O", "6g", 0.1681, 0.6952, 0.3348]], "relaxed_in": "r²SCAN", "starting_structure": "a calculated one from the Materials Cloud three-dimensional crystals database, as copied in the data set Massive Atomic Diversity"}, "ground_state": {"method": "r²SCAN", "program": "dft", "energy_above_hull_meV_per_atom": 0, "magnetic_order": "none"}, "notes_on_the_results": {"notes": ["Relaxing moves the nearest atoms: 6 O by between 0.99 Å inwards and 0.31 Å outwards. That counts only the distance from the site, and the whole move is up to 1.62 Å. The distances that shorten by 0.4 Å or more, to under 3.6 Å, are 2 Ga–O from 2.86 to 1.89 Å, 1 O–O from 2.69 to 1.35 Å, 1 O–O from 2.97 to 1.38 Å, 1 Ga–O from 2.86 to 2.00 Å, 2 O–Sr from 3.70 to 3.24 Å, 1 Ga–Ga from 3.60 to 3.16 Å and 13 more, which may include new bonds.", "The crystal's gap in r²SCAN is 4.38 eV, and the vacancy leaves 4.0 electrons in it, about 0.6 eV above the valence band (from 0.3 to 0.8 eV in this cell), and 1.0 empty states in it, about 1.1 eV above the valence band. Further filled levels lie up to about 0.3 eV above the valence band.", "Many real oxides, nitrides and halides trap a hole on one or two anions beside a cation's vacancy, and a functional without exact exchange tends to spread it. So such a vacancy's empty levels may lie much deeper in the gap, and nothing here shows that it is a shallow acceptor.", "A learned potential (PET-OMat) gave DFT its first guess. It also pushed the atoms around this vacancy to look for other minima, and the lowest that it reached in that way led DFT to a higher form. Seven further starting structures for DFT had a new bond or two between the vacancy's anions, or one anion moved into the empty site. One of the second kind gave the lowest form. Also relaxed: the same site from a starting structure with bonded anions, 0.06 eV higher (its largest move is O's 1.63 Å, its shortest new contact is O–O at 1.36 Å and its highest filled level lies about 0.8 eV above the valence band); the same site from a starting structure with bonded anions, 0.26 eV higher (its largest move is O's 1.54 Å, its shortest new contact is O–O at 1.33 Å and its highest filled level lies about 1.1 eV above the valence band); the same site from a pushed guess, 0.61 eV higher (its largest move is O's 1.00 Å, its shortest new contact is O–O at 1.32 Å and its highest filled level lies about 0.6 eV above the valence band); the same site from a starting structure with bonded anions, 0.76 eV higher; the same site from a starting structure with bonded anions, 1.38 eV higher; the same site from a starting structure with bonded anions, 1.57 eV higher; the same site from the undistorted crystal, 1.89 eV higher."]}, "run_times": {"this_property": ["The learned potential PET-OMat, relaxations of a supercell with a vacancy (137 atoms, 1 defect position): 3.4 min on 16 vCPUs (AMD EPYC).", "r²SCAN relaxation in a fixed cell, 19 runs (2×2×2 k-mesh): from 67 s (137 atoms, 9 steps) to 5.5 min (137 atoms, 19 steps) on 16 vCPUs (AMD EPYC), summing to 57 min.", "r²SCAN single point, 26 runs (137 atoms, spin-polarised): from 59 s (2×2×2 k-mesh) to 2.9 min (12 k-points) on 16 vCPUs (AMD EPYC), summing to 47 min.", "r²SCAN single point, 2 runs (23 atoms): 20 s (48 k-points) and 25 s (72 k-points) on 4 vCPUs (AMD EPYC).", "Together these used 29 vCPU-hours.", "Its runs, timed or not, include those on the perfect crystal, but not any shared ones behind its element's energy."]}}